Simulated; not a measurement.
{"formula": "AgBF4", "space_group": "Cmcm", "property": "elastic stiffness", "method": {"name": "r²SCAN, from the stresses under small strains with the atoms relaxed, at 0 K", "program": "dft", "known_error": "In our tests of r²SCAN on semiconductors and insulators without moments, the bulk modulus was typically 6% from the measured one (167 crystals), and the shear modulus 4%, mostly too high (57)."}, "notes": ["The remaining notes are on the crystal's structure and ground state.", "r²SCAN puts Cu's and Ag's filled d levels too high, so such a compound's gap is typically 1 to 2 eV too narrow, and can close."], "caution": "Some of these results are doubtful; see the notes after them.", "values": {"bulk_modulus_GPa": null, "shear_modulus_GPa": null, "young_modulus_GPa": null, "poisson_ratio": null, "elastically_stable": null, "elastic_constants_GPa": null, "density_g_per_cm3": 4.04}, "structure": {"cell": {"a": 6.994, "b": 6.365, "c": 7.198}, "sites": [["Ag", "4c", 0, 0.1595, 0.25], ["B", "4c", 0, 0.6572, 0.25], ["F", "8f", 0, 0.2135, 0.5924], ["F", "8g", 0.1624, 0.5275, 0.25]], "relaxed_in": "r²SCAN", "starting_structure": "a calculated one from the Open Quantum Materials Database"}, "ground_state": {"method": "r²SCAN", "program": "dft", "energy_above_hull_meV_per_atom": 12, "magnetic_order": "none"}, "notes_on_the_results": {"notes": ["A strain of about 1% moves atoms by up to 0.23 Å, too far for the stresses to be taken as linear in it, so there are no reliable elastic constants. The crystal is very soft along that motion, or unstable. Atoms of the site F1, counting that element's sites in the structure's order, move furthest, one of them roughly along a, under the strain ε₃ = −1%, ε₆ = +1.5% (x along a and y in the plane of a and b).", "A linear fit to the stresses all the same gives, in GPa, C₁₁ = 57.9, C₁₂ = 24.5, C₁₃ = 11.5, C₂₂ = 65.1, C₂₃ = 16.6, C₃₃ = 31.2, C₄₄ = 5.2, C₅₅ = −0.1, C₆₆ = 3.0 (atoms relaxed under strains of about 1%, x along a and y in the plane of a and b). By those the crystal would be mechanically unstable, but such a fit can't show that it is. These numbers may be far off, and don't count as results.", "The remaining notes are on the crystal's structure and ground state.", "The crystal's relaxation moved far from the starting structure.", "The crystal lies 12 meV per atom above another structure of this formula, a measured one (COD 1509210) in space group Pnma."]}, "run_times": {"this_property": ["r²SCAN relaxation in a fixed cell for the elastic constants, 6 runs (12 atoms, 108 k-points): from 9 s (5 steps) to 34 s (7 steps) on 16 vCPUs, summing to 1.9 min."]}}